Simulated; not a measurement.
{"formula": "CrPt3", "space_group": "Pm-3m", "property": "relaxed structure and ground state", "method": {"name": "LDA", "program": "dft", "in_general": "The crystal is relaxed with density functional theory in a plane-wave PAW code, using LDA, the local density approximation, with spin. DFT starts from a learned potential's guess (PET-MAD or PET-OMat) where that lies near the starting structure, and from the starting structure too where the guess goes far. A few collinear magnetic orders are tried wherever a moment survives, and the relaxation keeps the starting symmetry unless such an order lowers it. All this is at 0 K, for perfectly ordered crystals, without zero-point energy, spin–orbit coupling, a Hubbard U or long-range dispersion forces.", "caveats": ["Its PAW files were made for PBE, and in tests two programs' LDA formation energies typically differed by 0.01 eV per atom, and by 0.02 in oxides."]}, "structure": {"cell": {"a": 3.833}, "sites": [["Cr", "1a", 0, 0, 0], ["Pt", "3c", 0, 0.5, 0.5]], "relaxed_in": "LDA", "starting_structure": "a measured one from the Crystallography Open Database", "before_relaxation": {"space_group": "Pm-3m", "cell": {"a": 3.873}, "sites": [["Cr", "1a", 0, 0, 0], ["Pt", "3c", 0, 0.5, 0.5]]}}, "values": {"volume_Å3_per_atom": 14.08, "density_g_per_cm3": 18.79, "formation_energy_eV_per_atom": -0.194, "band_gap_eV": 0.0, "magnetic_order": "ferromagnetic", "net_spin_moment_μB_per_formula_unit": 2.59, "largest_atomic_spin_moment_μB": 2.48}, "measured": ["Measured at an unlisted temperature: a = 3.873 Å (Bronger and Klemm, Zeitschrift für anorganische und allgemeine Chemie 319, 58, 1962; COD 1524103). The relaxed volume is 3.1% smaller."], "notes_on_the_results": {"notes": ["Relaxed CrPt₃: space group Pm-3m, 4 atoms in the primitive cell, 14.08 Å³ per atom, 18.79 g/cm³", "Neighbours: Cr has 12 Pt at 2.71 Å [cuboctahedron]. Pt has 4 Cr at 2.71 Å and 8 Pt at 2.71 Å [cuboctahedron]. The shortest Cr–Cr distance is 3.83 Å.", "Formation energy: −0.194 eV per atom, from bcc Cr (space group Im-3m) and fcc Pt (space group Fm-3m).", "Magnetism: ferromagnetic, with a net moment of 2.59 μB per formula unit (μ₀M = 0.535 T). The moments within atomic spheres, whose radii are about 0.4 of each atom's shortest bond and so grow with it, are Cr 2.48 μB.", "This is the lowest state found from six collinear starts. On the structure relaxed from parallel spins, rougher runs with fewer k-points give the states these energies in meV per Cr, by the share of Cr–Cr pairs that are opposed: parallel, 0; all at 3.83 Å, +46; 1/6 at 3.83 Å, +47; 1/3 at 3.83 Å, +157. With the full k-points, and relaxed only where that promised a gain, the best other state of short period lies 76 meV per Cr higher. An order that turns over less often, as with two layers up and two down, or unevenly, as with one spin in four, lies closer to parallel spins, at +41 meV per Cr with the full k-points, but isn't counted as the best other state. The list leaves out further states, from +175 up.", "Band gap (LDA): none, so it is a metal. The density of states at the Fermi level, averaged over about 0.1 eV, is 1.19 per eV per atom. Its spin polarisation is 59%, in favour of the majority spin."]}, "run_times": {"this_calculation": ["LDA single point, 12 runs: from 5 s (4 atoms, 9×9×9 k-mesh, light settings) to 40 s (16 atoms, 392 k-points, spin-polarised) on 4 vCPUs (Intel Xeon), summing to 2.9 min.", "LDA relaxation, 2 runs (4 atoms, spin-polarised): 6 s (686 k-points, 2 steps) and 17 s (3,456 k-points, 4 steps) on 4 vCPUs (Intel Xeon).", "LDA relaxation (16 atoms, 196 k-points, spin-polarised, 5 steps): 29 s on 16 vCPUs (Intel Xeon).", "LDA single point (8 atoms, 9×9×9 k-mesh, spin-polarised): 18 s on 16 vCPUs (AMD EPYC).", "LDA single point with band energies (4 atoms, 3,456 k-points, bands at 140 k-points, spin-polarised): 13 s on 4 vCPUs (Intel Xeon).", "Together these used 26 vCPU-minutes."]}}